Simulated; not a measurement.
{"formula": "UMo6S8", "space_group": "R-3", "property": "magnetic ground state among collinear orders", "method": {"name": "r²SCAN", "program": "dft", "known_error": "On compounds of Ce, Yb and the actinides in our tests, it told rightly whether a magnet has a net moment or is an antiferromagnet in 29 of 41, and gave moments to 30 of 43 that have no magnetic order."}, "notes": ["The moments are spins alone, and a site's is that within a sphere whose radius is about 0.4 of its atom's shortest bond.", "The values with spin–orbit coupling rest on a further run, with no atom moved and the spins started along c. All the others leave it out.", "The polarisation is averaged over about 0.1 eV.", "A partly filled 5f shell has several states in r²SCAN, and a calculation can end in one that is up to 0.1 eV per atom above the lowest, with another gap and another ranking of the magnetic orders. In our tests, r²SCAN's volumes for metals with moments on uranium ran from 4% too small to 7% too large.", "The moments on uranium are the spins alone, without the orbital moment, which opposes the spin and is usually as large or larger. The real moments on uranium, and their order, may be quite different, and in many such metals they vanish.", "r²SCAN can give a metal moments that are too large, or that the real one lacks, and can choose the wrong order."], "caution": "Some of these results are doubtful; see the notes after them.", "structure": {"cell": {"a": 9.127, "c": 11.418}, "sites": [["U", "3a", 0, 0, 0], ["Mo", "18f", 0.0172, 0.1753, 0.4034], ["S", "6c", 0, 0, 0.2408], ["S", "18f", 0.0019, 0.6232, 0.7492]], "relaxed_in": "r²SCAN", "starting_structure": "a calculated one from the Materials Project"}, "values": {"magnetic_order": "ferromagnetic", "kind_of_order_is_decided_in_this_method": false, "net_moment_μB_per_formula_unit": 2.18, "magnetisation_T": 0.092, "site_moments_μB": {"U": 2.4, "Mo": -0.04}, "spin_polarisation_at_fermi_level_percent": 48, "with_spin_orbit": {"sizes_of_spin_moments_μB": {"U": 2.23}, "net_spin_moment_μB_per_formula_unit": 2.05}, "without_it_on_the_same_k_points": {"sizes_of_spin_moments_μB": {"U": 2.4}, "net_spin_moment_μB_per_formula_unit": 2.25}, "list_of_orders": [{"order": "spins opposed in 1/3 of the U–U pairs at 6.50 Å", "energy_meV_per_magnetic_atom": -6.4}, {"order": "spins opposed in 2/3 of the U–U pairs at 6.50 Å", "energy_meV_per_magnetic_atom": -3.5}, {"order": "spins opposed in all of the U–U pairs at 6.50 Å", "energy_meV_per_magnetic_atom": -1.9}, {"order": "parallel spins", "energy_meV_per_magnetic_atom": 0}]}, "ground_state": {"method": "r²SCAN", "program": "dft", "energy_above_hull_meV_per_atom": 0}, "notes_on_the_results": {"notes": ["By their coarse meshes of k-points, the list's energies can be several meV off.", "The magnetic order is undecided, since the lowest states are too close to rank with confidence. One of them has opposed spins and no net moment, and the values are for another.", "This is the lowest state found from seven collinear starts. The list's distances and energies, per U, are from rougher runs with fewer k-points, on the structure relaxed from parallel spins. The differences below zero are too small for those runs to tell, and weren't followed up. The list leaves out the state without moments, which lies at +1536.", "The ground state's Fermi level lies about 0.4 eV below a gap of about 0.7 eV, with 1 hole between them for every 15 atoms. The minority spin has a gap of 1.23 eV, with the Fermi level within 0.05 eV of its lower edge. DFT can miss strong correlation in the 5f bands of uranium, so the real states at the Fermi level may be quite different."]}}